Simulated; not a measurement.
{"formula": "BaCu(SeO3)2", "space_group": "C2/c", "property": "effective masses", "method": {"name": "r²SCAN without spin–orbit coupling or phonons, as the bare bands' conductivity masses, averaged over each edge's carriers at 300 K", "program": "The DFT code and BoltzTraP2 26.3.1"}, "notes": ["A carrier's mass is the harmonic mean over directions.", "The distance to the next band is the least at one k-point, among the states within 0.1 eV of the edge.", "The masses are averaged over magnetic domains.", "The moments are held in their order, which a real crystal may have lost at 300 K. Another order, even of nearly the same energy, can halve or double a heavy mass.", "Values are capped at 50 mₑ. A heavier mass is only rough, and the interpolation's noise can make it far too light.", "The remaining notes are on the crystal's structure and ground state.", "r²SCAN can choose the wrong magnetic order, or give one to a crystal that really has none."], "caution": "Some of these results are doubtful; see the notes after them.", "structure": {"cell": {"a": 8.155, "b": 5.153, "c": 15.821, "beta": 90.71}, "sites": [["Ba", "4e", 0, 0.0242, 0.25], ["Cu", "4a", 0, 0, 0], ["Se", "8f", 0.1401, 0.494, 0.4098], ["O", "8f", 0.0251, 0.288, 0.0794], ["O", "8f", 0.0423, 0.2114, 0.9033], ["O", "8f", 0.183, 0.4536, 0.3072]], "relaxed_in": "r²SCAN", "starting_structure": "a measured one from the Crystallography Open Database"}, "values": {"electron_mass_mₑ": 28, "electron_masses_by_direction_mₑ": {"along b": 10, "at 15° from a": "over 50", "at 15° from the normal to the ab plane": "over 50"}, "electron_density_of_states_mass_mₑ": 15, "effective_density_of_conduction_states_at_300_K_per_cm3": 1.4e+21, "distance_to_the_next_conduction_band_of_its_spin_eV": 0.0, "hole_mass_mₑ": "over 50", "hole_masses_by_direction_mₑ": {"along b": 36, "at 5° from a": 38, "at 5° from the normal to the ab plane": "over 50"}, "hole_density_of_states_mass_mₑ": 14, "effective_density_of_valence_states_at_300_K_per_cm3": 1.4e+21, "distance_to_the_next_valence_band_of_its_spin_eV": 0.0}, "ground_state": {"method": "r²SCAN", "program": "dft", "energy_above_hull_meV_per_atom": 0, "magnetic_order": "antiferromagnetic"}, "notes_on_the_results": {"notes": ["Electrons: 10.3 mₑ along b, 130 at 15° from a and 470 at 15° from the normal to the ab plane, with a harmonic mean of 28.1. Their density-of-states mass, with all bands and valleys, is 14.8 mₑ. At the edge's own wavevector, the next band of its spin lies 0.02 eV higher. Among the states within 0.1 eV of the edge, that vertical distance falls to zero.", "Holes: 36.3 mₑ along b, 37.8 at 5° from a and 380 at 5° from the normal to the ab plane, with a harmonic mean of 53. Their density-of-states mass, with all bands and valleys, is 14.5 mₑ. At the edge's own wavevector, the next band of its spin lies 0.05 eV lower. Among the states within 0.1 eV of the edge, that vertical distance falls to zero.", "The gap of these bands, 1.82 eV, is well under HSE06's, 4.06, but HSE06 can overstate the gaps of such compounds, so either may be the nearer.", "The magnetic cell is twice as large as the crystal's primitive cell. That folds the bands, so the next band can be the same one, brought from another wavevector.", "The remaining notes are on the crystal's structure and ground state.", "Without a U, the gap in r²SCAN of a compound with moments on an open d shell can be several times too narrow."], "on_the_method": {"known_error": "We have no test on magnets or on bands as narrow as its electrons' and holes', whose masses depend strongly on the functional, and whose real carriers often hop as small polarons."}}, "run_times": {"this_property": ["r²SCAN single point with band energies, 6 runs (40 atoms, 64 k-points, spin-polarised): from 2.0 min (bands at 43 k-points) to 8.3 min (bands at 160 k-points) on 16 vCPUs (AMD EPYC), summing to 35 min.", "BoltzTraP2, band interpolation and Boltzmann transport (40 atoms, 12 bands, 97 irreducible k-points): 5 s on 4 vCPUs (AMD EPYC).", "Together these used 9.5 vCPU-hours."]}}